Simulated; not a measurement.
{"material": "amorphous As₃₉Ge₆Te₅₅", "family": "selector and phase-change alloys", "design": {"base": "Te", "second": "As", "second_percent": 39, "third": "Ge", "third_percent": 6, "fourth": null, "fourth_percent": 0}, "nominal_atomic_percent": {"As": 39.0, "Ge": 6.0, "Te": 55.0}, "method": "One cell of this glass, which learned potentials quenched from the melt and DFT then relaxed. One cell's values scatter about the glass's. The melts were cooled under a load, which was chosen to bring six trial glasses near their measured densities. So fast a quench leaves more disorder than a real glass has, and the composition may really crystallise or unmix. VASP then calculated the cells in r²SCAN+rVV10 at one k-point, without spin. A cell counts as relaxed if no force is over 0.15 eV/Å. A learned potential proposes how the ions follow a strain or a field, and directions in which it slides are pinned. That can leave one cell's modulus a fifth too high. The moduli are Voigt's averages, an upper bound. Neighbours are counted within 0.4 Å of the sum of their covalent radii but not across four-membered rings, and their means are over the atoms. The mean bond length averages each kind of bond's median. The formation energy is from the elements' crystals and molecules, whose runs had their own cutoff and k-meshes, with no correction. The electrons' responses are plain r²SCAN's. The spectrum is of independent electrons on a finer mesh, with the empty bands raised by HSE06's shift. Tauc's line is fitted where α is 100,000 to 400,000 per cm. The index is at 1550 nm, from that spectrum alone. The index leaves out the defects' absorption, below the Tauc gap or under 0.25 eV in r²SCAN. A nearly gapless cell's index can be a fifth from the others'.", "check_against_measurements": {"summary": "Against measurements on chalcogenide films and glasses, this method's mean error, and its root-mean-square error in a change, were: density 3% low and 4% (32 cases, and 1 with no value); Young's modulus 14% low and 20% (32 cases); index 7% high and 11% (18 cases); dielectric constant κ 4% high and 24% (8 cases, and 2 with no value); Tauc gap 22% low and 29% (27 cases). Over amorphous materials of all sorts, they were 1% high and 2% for 50 bond lengths, and 1% high and 13% for 53 coordination numbers. Between like materials the Tauc gap did no better than predicting no change. There were too few cases to judge dielectric constant κ. No formation energy or thermal conductivity was compared.", "properties": {"density": {"bar": "met", "least_change_taken_as_resolved": "10%"}, "Young's modulus": {"bar": "missed, with an error in a change of 20%, against a bar of 13% and 44% for predicting no change", "least_change_taken_as_resolved": "22%"}, "refractive index": {"bar": "missed, with an error in a change of 11%, against a bar of 3.5% and 22% for predicting no change", "least_change_taken_as_resolved": "13%"}, "mean bond length": {"bar": "missed, with an error in a change of 2.7% among films, against a bar of 2% and 22% for predicting no change", "least_change_taken_as_resolved": "4%"}, "mean coordination number": {"bar": "missed, with an error in a change of 13% (15% among films), against a bar of 10% and 69% for predicting no change", "least_change_taken_as_resolved": "17%"}}, "failed": {"Tauc gap, between like materials": "an error in a change of 29%, against a bar of 9% and 24% for predicting no change"}}, "atoms_in_the_cell": {"As": 38, "Ge": 6, "Te": 54}, "density_g_per_cm3": 5.459, "youngs_modulus_gpa": 24.481, "mean_coordination": 2.571, "mean_bond_length_angstrom": 2.646, "formation_energy_ev_per_atom": 0.108, "refractive_index": 4.593, "tauc_gap_ev": 0.65, "bulk_modulus_gpa": 19.614, "shear_modulus_gpa": 9.474, "hse06_gap_between_levels_at_gamma_ev": 0.931, "failures": ["It gave no response to a field. The electrons didn't reach self-consistency."], "structure_from_the_learned_potential": {"cubic_cell_side_angstrom": 14.486, "positions_angstrom": {"As": [[1.196, 5.564, 2.737], [7.155, 9.65, 9.508], [13.909, 0.747, 13.654], [13.874, 11.921, 13.215], [9.015, 0.973, 5.309], [3.101, 6.594, 10.433], [10.613, 4.571, 5.516], [1.2, 0.026, 4.222], [6.55, 6.209, 5.051], [6.946, 7.332, 8.681], [11.185, 2.662, 6.99], [8.278, 11.712, 5.683], [12.031, 4.111, 8.828], [13.951, 7.629, 10.342], [7.749, 6.374, 11.772], [13.732, 9.899, 9.464], [5.549, 2.649, 14.257], [1.98, 7.879, 2.167], [5.936, 0.481, 7.371], [6.738, 1.873, 5.361], [2.214, 8.811, 4.456], [2.983, 11.091, 3.656], [14.24, 8.824, 4.372], [7.725, 7.963, 6.391], [11.54, 7.825, 10.902], [11.805, 2.134, 2.477], [10.231, 1.584, 0.664], [11.563, 9.169, 0.118], [1.015, 12.399, 2.923], [5.696, 5.969, 13.113], [13.878, 13.828, 11.588], [14.005, 7.054, 6.091], [8.526, 6.313, 3.5], [4.214, 4.63, 11.573], [5.729, 13.609, 0.214], [3.624, 0.304, 4.432], [12.168, 9.209, 7.601], [14.445, 8.383, 12.674]], "Ge": [[12.796, 5.367, 4.636], [6.368, 1.343, 10.394], [1.857, 2.141, 7.617], [13.06, 1.619, 5.802], [9.853, 2.848, 3.841], [7.885, 13.937, 13.541]], "Te": [[10.268, 10.759, 8.503], [11.379, 14.368, 10.668], [10.535, 7.241, 8.53], [10.756, 8.388, 4.52], [14.005, 11.022, 5.874], [6.246, 9.971, 5.486], [4.975, 12.634, 11.041], [3.157, 1.418, 9.733], [4.574, 10.284, 9.507], [4.376, 7.26, 8.171], [11.764, 13.128, 8.225], [12.285, 6.581, 2.317], [7.397, 4.173, 6.599], [1.243, 2.605, 12.971], [9.48, 6.096, 13.8], [10.149, 13.482, 0.294], [3.451, 2.653, 5.622], [7.585, 7.872, 1.516], [7.65, 13.054, 7.866], [8.023, 3.988, 2.333], [5.715, 3.883, 9.605], [11.366, 11.0, 3.96], [11.718, 5.579, 12.202], [2.24, 13.531, 0.829], [1.439, 10.525, 12.213], [8.749, 1.448, 9.032], [3.701, 1.133, 13.108], [3.451, 4.321, 2.128], [9.712, 3.876, 10.05], [0.952, 4.474, 8.453], [1.778, 6.638, 13.458], [13.813, 2.854, 10.315], [7.724, 2.029, 12.774], [14.13, 5.073, 0.613], [12.922, 10.938, 1.597], [6.244, 11.52, 1.66], [1.297, 1.446, 2.004], [12.165, 14.467, 3.944], [7.923, 12.441, 11.469], [7.846, 9.028, 11.967], [4.256, 8.098, 12.343], [1.934, 6.067, 6.043], [9.255, 10.041, 1.017], [6.084, 1.139, 1.87], [7.828, 13.585, 3.82], [0.053, 0.23, 7.454], [0.018, 3.362, 4.525], [4.412, 6.971, 1.96], [11.709, 10.709, 12.388], [1.328, 10.057, 7.894], [11.793, 2.247, 13.084], [4.161, 13.236, 6.435], [2.104, 13.395, 10.219], [3.731, 10.385, 1.217]]}}, "structure_relaxed_by_dft": {"cubic_cell_side_angstrom": 14.572, "positions_angstrom": {"As": [[1.338, 5.611, 2.781], [7.205, 9.702, 9.662], [14.126, 0.649, 13.707], [14.027, 11.997, 13.244], [9.035, 1.124, 5.325], [3.193, 6.569, 10.308], [10.682, 4.682, 5.528], [1.122, 0.009, 4.232], [6.658, 6.381, 5.146], [7.042, 7.414, 8.727], [11.225, 2.764, 6.975], [8.454, 11.944, 5.79], [12.103, 4.111, 8.91], [13.985, 7.714, 10.456], [7.744, 6.295, 11.851], [13.79, 9.987, 9.52], [5.495, 2.73, 14.376], [2.387, 7.891, 2.168], [5.749, 0.683, 7.225], [6.801, 2.125, 5.314], [2.405, 8.848, 4.48], [3.026, 11.147, 3.662], [14.508, 8.894, 4.407], [7.94, 8.078, 6.483], [11.571, 7.88, 11.007], [11.882, 2.293, 2.456], [10.409, 1.746, 0.564], [11.568, 9.312, 0.038], [1.044, 12.463, 2.909], [5.616, 5.876, 13.146], [13.822, 13.886, 11.602], [14.119, 7.168, 6.187], [8.574, 6.438, 3.488], [4.131, 4.578, 11.558], [5.747, 13.756, 0.382], [3.555, 0.368, 4.344], [12.262, 9.227, 7.623], [14.508, 8.391, 12.829]], "Ge": [[12.907, 5.501, 4.687], [6.411, 1.141, 10.58], [1.752, 2.053, 7.761], [13.099, 1.741, 5.757], [9.912, 2.974, 3.823], [7.94, 14.053, 13.795]], "Te": [[10.252, 10.762, 8.423], [10.806, 0.011, 10.253], [10.767, 7.231, 8.576], [10.826, 8.421, 4.446], [14.315, 11.083, 5.904], [6.538, 10.117, 5.475], [5.068, 12.139, 12.0], [3.082, 0.927, 9.72], [4.636, 10.437, 9.792], [4.496, 7.297, 8.11], [11.637, 13.189, 8.062], [12.401, 6.729, 2.349], [7.459, 4.313, 6.69], [1.327, 2.56, 13.062], [9.507, 6.102, 13.869], [10.3, 13.717, 0.307], [3.492, 2.54, 5.856], [7.591, 7.982, 1.519], [7.495, 13.264, 7.897], [7.998, 4.099, 2.375], [5.634, 3.628, 9.668], [11.522, 11.043, 3.836], [11.751, 5.586, 12.272], [2.321, 13.615, 0.862], [1.436, 10.474, 12.254], [8.73, 1.493, 9.003], [3.769, 1.167, 13.117], [3.408, 4.071, 2.162], [9.795, 3.852, 10.204], [0.895, 4.413, 8.591], [1.79, 6.664, 13.558], [13.815, 2.73, 10.343], [7.725, 2.024, 12.888], [14.333, 5.165, 0.713], [13.072, 10.967, 1.521], [6.291, 11.708, 1.864], [1.184, 1.446, 2.003], [12.176, 0.111, 3.86], [7.837, 12.575, 11.649], [7.91, 8.951, 12.062], [4.287, 8.028, 12.259], [1.91, 6.11, 6.26], [9.251, 10.183, 0.915], [6.114, 1.298, 1.944], [7.959, 13.742, 3.843], [14.423, 0.254, 7.447], [0.036, 3.48, 4.535], [4.669, 6.632, 2.256], [11.832, 10.843, 12.398], [1.388, 10.157, 8.008], [12.104, 2.286, 13.14], [4.404, 13.268, 6.167], [1.468, 13.304, 10.178], [3.824, 10.485, 1.237]]}}, "run_times": ["melt and quench on a learned NEP in LAMMPS, and an anneal on PET-MAD-S 1.6, 6 runs (98 to 102 atoms): 695 to 932 s each on 4 vCPUs (AMD EPYC, Intel Xeon).", "r²SCAN+rVV10 relaxation in VASP, 6 runs (98 to 102 atoms): 860 to 1,870 s each on 16 vCPUs (AMD EPYC, Intel Xeon).", "r²SCAN response to a field in VASP, 3 runs (98 to 102 atoms): 2,110 to 3,707 s each on 16 vCPUs (AMD EPYC, Intel Xeon).", "r²SCAN+rVV10 force constants in VASP, 3 runs (98 to 102 atoms): 451 to 1,111 s each on 16 vCPUs (AMD EPYC, Intel Xeon).", "r²SCAN+rVV10 elastic constants in VASP, 6 runs (98 to 102 atoms): 916 to 2,270 s each on 16 vCPUs (AMD EPYC, Intel Xeon).", "HSE06 levels in VASP, 4 runs (98 to 102 atoms): 221 to 264 s each on 16 vCPUs (AMD EPYC, Intel Xeon).", "r²SCAN optical spectrum in VASP, 4 runs (98 to 102 atoms): 525 to 979 s each on 16 vCPUs (AMD EPYC, Intel Xeon).", "r²SCAN response to a field in VASP, with no result: 7,334 s on 16 vCPUs (AMD EPYC)."]}